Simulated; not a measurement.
{"material": "I-42d SiO₂(100) on Fm-3m Ag(110)", "what": "A dielectric film's permittivity, and the inverse capacitance of its ideal interface, calculated in r²SCAN+rVV10", "check_against_measurements": "The interface capacitance from this method failed its check against measurements, so it is only an ideal, abrupt interface's and shouldn't be taken for a real device's. On six measured capacitors it did worse than guessing, being about 60 m²/F too low for two of amorphous Al₂O₃, for which sapphire stood in, and from 7 too low to 9 too high for the others. The permittivities were far better than guessing, but also missed the bars that were set beforehand: the static one through a few crystals with soft modes, and the electronic one narrowly.", "cell": {"method": "Both lattices are from r²SCAN+rVV10 in VASP, and the electrode is strained to fit the film. This is the pair's smallest fit, whose faces needn't be those that would grow. The learned potential PET-MAD, with D3's dispersion, relaxed 32 placings and chose the endings and how the two lie. r²SCAN+rVV10 in our DFT code then relaxed the stack to 0.01 eV/Å, within any symmetry that it nearly had, and with the electrode's last 3 Å held where that potential left it. The DFT runs have no spin. It wasn't searched for unstable modes, and nothing tests whether the two would react.", "film": {"bulk_lattice_lengths_A": [4.886, 4.886, 7.298], "atoms": 54, "thickness_between_outer_atoms_A": 21.7, "plane_at_the_interface_before_relaxing": "1 O"}, "electrode": {"bulk_lattice_lengths_A": [4.083, 4.083, 4.083], "atoms": 21, "thickness_between_outer_atoms_A": 8.6, "plane_at_the_interface_before_relaxing": "3 Ag", "strain_in_the_plane": "+3.2% and −2.3%"}, "shortest_distance_across": "2.26 Å, from the electrode's Ag to the film's O"}, "with_frozen_ions": {"method": "r²SCAN+rVV10, with electrons and then holes drawn in by a charged sheet over the film. The ions are frozen.", "program": "our DFT code", "no_value": "The gate changed the filling of the film's own levels by more than our limit, which is 2% of the added carriers, with both electrons and holes. That says nothing of a real stack's leakage, since this functional's gaps are too narrow and the levels may belong to the film's cut faces."}, "bulk_crystal": {"method": "The dielectric response of the film's bulk crystal in r²SCAN+rVV10, along the film's normal, at 0 K and in a fixed cell", "program": "our DFT code", "known_error": "Against measurements, the electronic value was 5% too high on average (41 crystals). The static one was a median of 5% off (43), but up to 60% too high where a mode is soft, and over three times too high in rutile.", "pressure_at_this_lattice_GPa": -0.3, "static_permittivity": 3.75, "electronic_permittivity": 2.2}, "structure": {"about": "As relaxed above. The first 54 atoms are the film's.", "cell_in_the_plane_A": [[4.886, 0.0], [0.0, 7.298]], "symbols": "O O Si Si O O O O Si Si O O O O Si Si O O O O Si Si O O O O Si Si O O O O Si Si O O O O Si Si O O O O Si Si O O O O Si Si O O Ag Ag Ag Ag Ag Ag Ag Ag Ag Ag Ag Ag Ag Ag Ag Ag Ag Ag Ag Ag Ag", "positions_A": "1.64 4.44 37.35; 3.63 6.36 36.78; 2.33 5.36 36.37; 4.71 7.03 35.89; 1.31 6.60 35.73; 4.31 0.99 35.03; 2.95 4.76 34.94; 1.23 2.79 34.33; -0.01 1.93 33.80; 2.43 3.75 33.81; 3.66 2.84 33.29; 1.86 4.60 32.55; 0.48 0.96 32.60; 3.62 6.44 31.89; 2.40 5.53 31.36; 4.84 7.36 31.36; 1.18 6.46 30.83; 4.32 0.98 30.14; 2.94 4.63 30.13; 1.18 2.80 29.45; 4.84 1.89 28.91; 2.40 3.71 28.92; 3.62 2.80 28.39; 1.86 4.64 27.72; 0.48 0.99 27.68; 3.62 6.46 27.02; 2.40 5.54 26.50; -0.04 0.06 26.47; 1.18 6.45 25.95; 4.32 0.95 25.23; 2.94 4.60 25.30; 1.17 2.79 24.58; 4.84 1.89 24.02; 2.40 3.71 24.07; 3.61 2.81 23.52; 1.86 4.67 22.89; 0.48 1.02 22.77; 3.64 6.46 22.15; 2.41 5.54 21.65; -0.03 0.06 21.58; 1.20 6.44 21.09; 4.32 0.90 20.31; 2.94 4.58 20.47; 1.12 2.81 19.75; 4.82 1.91 19.15; 2.36 3.71 19.24; 3.56 2.79 18.67; 1.85 4.65 18.04; 0.48 1.14 17.83; 3.69 6.46 17.47; 2.49 5.53 16.85; 4.81 0.09 16.71; 1.25 6.48 16.33; 3.03 4.66 15.61; 0.22 5.47 6.00; 2.67 5.47 7.32; 0.22 5.47 8.82; 2.66 5.47 10.23; 0.20 5.50 11.68; 2.60 5.52 13.11; 0.11 5.38 14.47; 1.85 3.04 6.00; 4.29 3.04 7.32; 1.85 3.04 8.82; 4.30 3.04 10.22; 1.88 3.05 11.70; 4.34 3.04 13.07; 1.88 3.02 14.57; 3.48 0.61 6.00; 1.04 0.61 7.32; 3.48 0.61 8.82; 1.04 0.61 10.26; 3.50 0.61 11.72; 1.13 0.66 13.21; 3.64 0.76 14.63"}, "run_times": ["structure search with the learned potential PET-MAD and D3 (75 atoms): 386 s on 16 vCPUs (AMD EPYC).", "r²SCAN+rVV10 relaxation of the stack in our DFT code (75 atoms): 274 s on 16 vCPUs (AMD EPYC).", "r²SCAN+rVV10 gating of the stack with frozen ions in our DFT code, 2 runs (75 atoms): 297 to 352 s each on 16 vCPUs (AMD EPYC).", "r²SCAN+rVV10 dielectric response of the bulk crystal in our DFT code (6 atoms): 30 s on 16 vCPUs (AMD EPYC)."]}